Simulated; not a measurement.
{"formula": "FeO(O2)(SO4)", "space_group": "P-1", "property": "Bader charges", "method": {"name": "r²SCAN+rVV10, with Bader's analysis of the density", "program": "our DFT code", "known_error": "In our tests on over 100 crystals, our DFT code's and VASP's mean charges of an element differed by 0.01 e in the median, and by about 0.3 e at most, in perchlorates, where our DFT code's match a calculation with all the electrons."}, "notes": ["Sites are numbered by element in the order of the structure's list, and are given only where an element's atoms differ by 0.05 e or more.", "A Bader charge is not an oxidation state: in a salt it's usually smaller, and in an alloy it also counts how the atoms share the space.", "Our own script averages the atoms' charges, and gives any maximum of the density on a bond between two like atoms of a non-metal or metalloid to those atoms.", "Electrons between the atoms, as in an electride, count as an atom's unless the density has a maximum there.", "The remaining notes are on the crystal's structure and ground state.", "r²SCAN+rVV10 can give a metal moments that are too large, or that the real one lacks, and can choose the wrong order."], "caution": "The crystal's structure or ground state is in some doubt; see the notes after the results.", "structure": {"cell": {"a": 4.385, "b": 5.831, "c": 9.272, "alpha": 97.42, "beta": 91.23, "gamma": 90.45}, "sites": [["Fe", "1a", 0, 0, 0], ["Fe", "1c", 0, 0.5, 0], ["S", "2i", 0.4383, 0.2096, 0.8008], ["O", "2i", 0.0238, 0.2387, 0.4481], ["O", "2i", 0.1579, 0.2651, 0.0814], ["O", "2i", 0.2319, 0.3331, 0.399], ["O", "2i", 0.2501, 0.0052, 0.8322], ["O", "2i", 0.2507, 0.4244, 0.8284], ["O", "2i", 0.3052, 0.7642, 0.0849], ["O", "2i", 0.4513, 0.8248, 0.3432]], "relaxed_in": "r²SCAN+rVV10", "starting_structure": "a calculated one from the Alexandria database"}, "values": {"mean_charges_e": {"Fe": 1.93, "S": 4.04, "O": -0.85}, "charges_of_unlike_sites_e": {"O1": 0.07, "O2": -0.86, "O3": 0.06, "O4": -1.28, "O5": -1.29, "O6": -1.36, "O7": -1.32}, "mean_basin_volumes_Å3": {"Fe": 7.2, "S": 3.6, "O": 15.1}}, "ground_state": {"method": "r²SCAN+rVV10", "program": "our DFT code", "energy_above_hull_meV_per_atom": 101, "magnetic_order": "ferrimagnetic"}, "notes_on_the_results": {"notes": ["The remaining notes are on the crystal's structure and ground state.", "The crystal's relaxation began in space group P2_1/m with 18 atoms in the primitive cell, and didn't keep that symmetry.", "The crystal's O₂ or O₃ groups have unpaired electrons, which r²SCAN+rVV10 spreads into a band. The superoxides of K, Rb and Cs are really insulators (Kováčik et al., 2012, arXiv:1206.1423), and this crystal may well be one too."]}, "run_times": {"this_property": ["Our DFT code, r²SCAN+rVV10 single point with Bader charges (18 atoms, 420 k-points, spin-polarised): 1.8 min on 16 vCPUs (AMD EPYC)."]}}